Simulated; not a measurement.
{"formula": "HgCd2S3", "space_group": "Cmc2_1", "property": "effective masses", "method": {"name": "r²SCAN+rVV10 without spin–orbit coupling or phonons, as the bare bands' conductivity masses, averaged over each edge's carriers at 300 K", "program": "The DFT code and BoltzTraP2 26.3.1", "known_error": "In our tests against HSE06 with spin–orbit coupling, r²SCAN's mean masses were 8% off for the electrons of 12 semiconductors and 13% off for the holes of nine, which were mostly too light."}, "notes": ["A carrier's mass is the harmonic mean over directions.", "The distance to the next band is the least at one k-point, among the states within 0.1 eV of the edge.", "The remaining notes are on the crystal's structure and ground state.", "Without spin–orbit coupling, a narrow gap in r²SCAN+rVV10 of a compound of Sb, Te, Hg or Tl can be too wide as well as too narrow."], "values": {"electron_mass_mₑ": 0.13, "electron_masses_by_direction_mₑ": {"along c": 0.12, "along b": 0.13, "along a": 0.13}, "electron_density_of_states_mass_mₑ": 0.12, "effective_density_of_conduction_states_at_300_K_per_cm3": 1e+18, "conduction_bottom_at": "Γ", "distance_to_the_next_conduction_band_eV": 1.51, "hole_mass_mₑ": 1.1, "hole_masses_by_direction_mₑ": {"along b": 0.97, "along a": 0.98, "along c": 1.4}, "hole_density_of_states_mass_mₑ": 1.6, "effective_density_of_valence_states_at_300_K_per_cm3": 5.3e+19, "valence_top_at": "Γ", "distance_to_the_next_valence_band_eV": 0.0}, "structure": {"cell": {"a": 12.447, "b": 7.189, "c": 6.767}, "sites": [["Hg", "4a", 0, 0.1678, 0], ["Cd", "8b", 0.1669, 0.3331, 0.4997], ["S", "4a", 0, 0.1683, 0.6216], ["S", "8b", 0.1679, 0.3351, 0.125]], "relaxed_in": "r²SCAN+rVV10", "starting_structure": "a calculated one from the Alexandria database"}, "ground_state": {"method": "r²SCAN+rVV10", "program": "dft", "energy_above_hull_meV_per_atom": 17, "magnetic_order": "none"}, "notes_on_the_results": {"notes": ["Two bands meet at the valence top."]}, "run_times": {"this_property": ["r²SCAN+rVV10 single point with band energies, 6 runs (12 atoms, 96 k-points): from 12 s (bands at 39 k-points) to 29 s (bands at 320 k-points) on 16 vCPUs (AMD EPYC), summing to 2.1 min.", "BoltzTraP2, band interpolation and Boltzmann transport (12 atoms, 5 bands, 309 irreducible k-points): 12 s on 4 vCPUs (AMD EPYC).", "Together these used 34 vCPU-minutes."]}}